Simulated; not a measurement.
{"formula": "PdSe", "space_group": "P4_2/mbc", "property": "the band gap in LAK, TASK, mTASK or HLE17, semilocal stand-ins for a hybrid", "method": {"name": "a meta-GGA made for gaps, starting from the crystal as relaxed in r²SCAN", "program": "VASP 6.6.1", "settings": {"functional": "mTASK"}, "run_in": "mTASK", "in_general": "Each meta-GGA is self-consistent on the ground state's structure and magnetic order, without spin–orbit coupling. Against measured gaps, our mean signed errors for s–p semiconductors and for insulators over 4.5 eV were: TASK +0.1 and −0.5 eV, mTASK +0.4 and +0.5, LAK −0.2 and −2.4, HLE17 −0.3 and −1.7, and r²SCAN −0.6 and −2.5. All were low for oxides with empty d shells, and TASK averaged −0.7 in oxides and fluorides. VASP gives the levels, and our own scripts find the band edges. Any check in GPAW calls Libxc through a wrapper of our own for LAK and HLE17, and makes some of its PAW files afresh."}, "values": {"band_gap_in_mTASK_in_eV": 0.49, "excess_of_the_least_direct_gap_over_the_band_gap_in_mTASK_in_eV": 0.17}, "structure": {"cell": {"a": 11.688, "c": 7.057}, "sites": [["Pd", "8g", 0.1128, 0.6128, 0.25], ["Pd", "8h", 0.0448, 0.1303, 0], ["Pd", "8h", 0.2314, 0.3578, 0], ["Se", "8g", 0.4036, 0.9036, 0.25], ["Se", "16i", 0.1103, 0.823, 0.2245]], "relaxed_in": "r²SCAN", "starting_structure": "a measured one from the Crystallography Open Database"}, "notes_on_the_results": {"notes": ["Band gap in mTASK, by VASP, on the structure that r²SCAN gave: 0.49 eV, indirect, from Γ to a point near k = (0.47, 0, 0.5). The least direct gap is 0.65 eV, at a point near k = (0.42, 0, 0.5). Here k is in the reciprocal axes of the conventional cell.", "Band gap in r²SCAN itself, by our DFT code in the ground state: 0.35 eV, indirect, from Γ to a point near k = (0.47, 0, 0.5)."]}, "run_times": {"this_calculation": ["VASP, mTASK ground state and band-edge search (48 atoms, 24 k-points): 2.1 h on 16 vCPUs (AMD EPYC)."]}}